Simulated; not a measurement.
{"formula": "MnSn2Te3", "space_group": "Pnma", "property": "effective masses", "method": {"name": "r²SCAN+rVV10 without spin–orbit coupling or phonons, as the bare bands' conductivity masses, averaged over each edge's carriers at 300 K", "program": "The DFT code and BoltzTraP2 26.3.1", "known_error": "We have no test on magnets, whose masses depend strongly on the functional."}, "notes": ["A carrier's mass is the harmonic mean over directions.", "The distance to the next band is the least at one k-point, among the states within 0.1 eV of the edge.", "The masses are averaged over magnetic domains.", "Spin–orbit coupling on its heavy atoms can change the masses markedly.", "The moments are held in their order, which a real crystal may have lost at 300 K. Another order, even of nearly the same energy, can halve or double a heavy mass.", "The remaining notes are on the crystal's structure and ground state.", "Without a U, the gap in r²SCAN+rVV10 of a compound with moments on an open d shell can be several times too narrow.", "r²SCAN+rVV10 can choose the wrong magnetic order, or give one to a crystal that really has none."], "caution": "Some of these results are doubtful; see the notes after them.", "values": {"electron_mass_mₑ": 1.1, "electron_masses_by_direction_mₑ": {"along c": 1.0, "along a": 1.2, "along b": 1.3}, "electron_density_of_states_mass_mₑ": 1.2, "effective_density_of_conduction_states_at_300_K_per_cm3": 3.2e+19, "distance_to_the_next_conduction_band_of_its_spin_eV": 0.0, "hole_mass_mₑ": 0.34, "hole_masses_by_direction_mₑ": {"along b": 0.23, "along a": 0.25, "along c": 2.8}, "hole_density_of_states_mass_mₑ": 0.52, "effective_density_of_valence_states_at_300_K_per_cm3": 9.4e+18, "distance_to_the_next_valence_band_of_its_spin_eV": 0.0}, "structure": {"cell": {"a": 9.376, "b": 4.346, "c": 18.856}, "sites": [["Mn", "4c", 0.1422, 0.25, 0.1431], ["Sn", "4c", 0.0842, 0.25, 0.7493], ["Sn", "4c", 0.2221, 0.25, 0.4871], ["Te", "4c", 0.0007, 0.25, 0.9058], ["Te", "4c", 0.2061, 0.25, 0.283], ["Te", "4c", 0.3997, 0.25, 0.0764]], "relaxed_in": "r²SCAN+rVV10", "starting_structure": "a calculated one from the Alexandria database"}, "ground_state": {"method": "r²SCAN+rVV10", "program": "dft", "energy_above_hull_meV_per_atom": 82, "magnetic_order": "antiferromagnetic"}, "notes_on_the_results": {"notes": ["The gap of these bands, 0.51 eV, is well under HSE06's, 0.86, so a light band's mass is probably too light.", "The real crystal may be a metal, without these band edges.", "The magnetic cell is twice as large as the crystal's primitive cell. That folds the bands, so the next band can be the same one, brought from another wavevector."]}, "run_times": {"this_property": ["r²SCAN+rVV10 single point with band energies, 11 runs (48 atoms, 24 k-points, spin-polarised): from 2.1 min (bands at 1 k-point) to 19 min (bands at 160 k-points) on 16 vCPUs (Intel Xeon), summing to 1.8 h.", "BoltzTraP2, band interpolation and Boltzmann transport (48 atoms, 24 bands, 632 irreducible k-points): 9 s on 4 vCPUs (Intel Xeon).", "Together these used 29 vCPU-hours."]}}